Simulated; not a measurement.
{"formula": "SrBiS2F", "space_group": "P4/nmm", "property": "point defect", "of": {"defect": "Li on Sr's site"}, "method": {"name": "HSE06 supercell at one k-point, with the atoms held where r²SCAN+rVV10 left them after a search in PBEsol, and corrected for its size", "program": "VASP 6.6.1, with our DFT code for the band gap and the permittivities, and pydefect 0.10.1 for the correction", "known_error": "Only two deep acceptors' levels were checked, which were 0.06 and 0.13 eV deeper than measured; it binds localised holes less deeply than our study in r²SCAN, by up to 2 eV in the widest gaps."}, "notes": ["Charges from +1 to −1 were calculated, in a supercell of 80 atoms whose images lie 11.4 Å apart. There, at one mean-value k-point, away from Γ, VASP relaxed seven defect structures with PBEsol, and then, with r²SCAN+rVV10, the best at each charge that the defect held. A relaxation stops, often at its first step in the second functional, once it is predicted to gain under 4 meV more in the first or 8 meV in the second, and that gain is counted. One that runs out of steps may have up to 50 meV left. The size correction (after Kumagai and Oba) uses a static permittivity taken as 15 to over 200 by axis. In our DFT code's perturbation theory with r²SCAN a polar vibration is imaginary, at 76i cm⁻¹, so the crystal has no static permittivity of its own, and that vibration is taken as real and very soft.", "Only the nearest neighbours are listed, so longer bonds may be left out.", "A shallow level's depth isn't the hybrid's own, since the model takes its mass and permittivity from the study in r²SCAN.", "The remaining notes are on the crystal's structure and ground state.", "The ground state's two gaps alone don't show whether spin–orbit coupling has inverted the bands.", "Without spin–orbit coupling, the gap in r²SCAN+rVV10 of a compound of Pb, Bi or Po can be far wider than the real one, as it is in PbTe and Bi₂Te₃.", "With spin–orbit coupling a gap in r²SCAN+rVV10 is usually too narrow, unless the bands are inverted, so it needn't be nearer the real one than the gap without."], "caution": "Some of these results are doubtful; see the notes after them.", "values": {"host_band_gap_eV": 1.22, "stable_charges": [0, -1], "further_charges_may_be_stable": true, "transition_levels": [{"charges": "0/-1", "above_valence_band_eV": 0.0, "below_conduction_band_eV": 1.22, "kind": "shallow acceptor"}]}, "structure": {"origin_choice": 2, "cell": {"a": 4.03, "c": 13.905}, "sites": [["Sr", "2c", 0.25, 0.25, 0.1031], ["Bi", "2c", 0.25, 0.25, 0.6315], ["S", "2c", 0.25, 0.25, 0.3891], ["S", "2c", 0.25, 0.25, 0.81], ["F", "2a", 0.75, 0.25, 0]], "relaxed_in": "r²SCAN+rVV10", "starting_structure": "a measured one from the Crystallography Open Database"}, "ground_state": {"method": "r²SCAN+rVV10", "program": "our DFT code", "energy_above_hull_meV_per_atom": 0, "magnetic_order": "none"}, "notes_on_the_results": {"notes": ["By its imaginary polar vibration the perfect crystal would distort at 0 K, and these numbers are for the undistorted form.", "VASP then ran HSE06 on two of the defect's structures and on the perfect cell, with the atoms held. Those are the states that were stable in r²SCAN or might become so, and the hybrid hasn't tested any other charge. The valence-band top is the perfect cell's highest level, moved by r²SCAN's step from its k-point to the true top, and the gap of 1.2 eV is HSE06's by our DFT code. These values leave out spin–orbit coupling, which narrows the ground state's gap by 0.51 eV.", "As the Fermi level rises through the gap, the defect's charge goes from 0 to −1. (0/−1) is shallow: no deeper state of its hole was found, and a hydrogen-like model with a calculated band mass of 0.31 free-electron masses binds it by under 0.01 eV. No positive state was found to be stable in the gap (but no starting structure put a second hole into the first one's distortion).", "Counting from the valence-band top, the study from r²SCAN+rVV10's energies, in the same gap, has (0/−1) at 0.09 eV. That study's energy at a charge of 0 isn't plain r²SCAN's, whose self-interaction tends to spread a carrier. The trapped hole's energy is taken from its orbital, as calculated in the same structure without that carrier.", "At a charge of −1, it has 4 F at 2.00 to 2.03 Å, where Sr had 4 F at 2.47 Å and 4 S at 3.10 Å (of which 4 S are now 3.55 to 3.59 Å away), and lies 1.0 Å off the site."]}, "run_times": {"this_property": ["Our DFT code, r²SCAN single point, 2 runs (10 atoms): 7 s (36 k-points) and 11 s (243 k-points) on 4 vCPUs (AMD EPYC).", "Our DFT code, r²SCAN single point with band energies, 6 runs (10 atoms): from 6 s (36 k-points, bands at 8 k-points) to 10 s (147 k-points, bands at 4 k-points) on 4 vCPUs (AMD EPYC), summing to 48 s.", "Our DFT code, HSE06 single point with band energies (10 atoms, 98 k-points, bands at 1 k-point): 52 s on 16 vCPUs (AMD EPYC).", "Our DFT code, r²SCAN DFPT Γ-point phonons, permittivity and Born charges with their ground state (10 atoms, 128 k-points, 2,000-point k-mesh for the density and further k-points of its own for the field's response): 80 s on 16 vCPUs (AMD EPYC).", "pydefect, finite-size charge corrections, 12 runs: 3 to 6 s each on 4 vCPUs, summing to 49 s.", "Its runs, timed or not, include those on the perfect crystal, and the semilocal search for the defect's structures."]}}